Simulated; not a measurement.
{"formula": "Y7In3C2", "space_group": "Cmmm", "property": "plasma frequency and Fermi velocity", "method": {"name": "r²SCAN", "program": "The DFT code and BoltzTraP2 26.3.1", "known_error": "In our tests on 28 metals, its plasma frequencies missed the measured ones by 13% in the median and were mostly too high, most of all in the magnets Fe and FeSn, at 1.7 and 2.6 times the measured."}, "notes": ["BoltzTraP2 interpolated the bands from 890 irreducible k-points. The sums over the Fermi surface are at 300 K, without spin–orbit coupling. The plasma frequency is Drude's, unscreened. All electrons are taken to have one mean free path λ, which isn't calculated. Correlations that make electrons heavier are left out."], "structure": {"cell": {"a": 4.936, "b": 24.179, "c": 4.881}, "sites": [["Y", "2a", 0, 0, 0], ["Y", "4i", 0, 0.2006, 0], ["Y", "4i", 0, 0.3975, 0], ["Y", "4j", 0, 0.0987, 0.5], ["In", "2c", 0.5, 0, 0.5], ["In", "4j", 0, 0.3022, 0.5], ["C", "4i", 0, 0.1029, 0]], "relaxed_in": "r²SCAN", "starting_structure": "a calculated one, made by putting other elements into a structure from the Materials Project or the Crystallography Open Database and relaxing it with the learned potential PET-OMat"}, "values": {"plasma_frequency_eV": 1.55, "rms_fermi_velocity_1e5_m_per_s": 1.92, "resistivity_times_mean_free_path_1e-16_ohm_m2": 43.8, "lowest_plasma_frequency_eV": 1.42, "highest_plasma_frequency_eV": 1.69, "resistivity_times_mean_free_path_along_best_axis_1e-16_ohm_m2": 39.2, "resistivity_times_mean_free_path_along_worst_axis_1e-16_ohm_m2": 50.8}, "ground_state": {"method": "r²SCAN", "program": "dft", "energy_above_hull_meV_per_atom": 44, "magnetic_order": "none"}, "notes_on_the_results": {"notes": ["The plasma frequency is 1.69 eV along c, 1.54 along b and 1.42 along a, with a root mean square of 1.55. On their own k-mesh, these sums have 0.61 states per eV and atom at the Fermi level.", "The resistivity times λ is 39.2 × 10⁻¹⁶ Ω m² along c, 42.8 along a and 50.8 along b, with a harmonic mean of 43.8."]}, "run_times": {"this_property": ["r²SCAN single point with band energies, 7 runs (12 atoms, 168 k-points): from 7 s (bands at 60 k-points) to 24 s (bands at 890 k-points) on 16 vCPUs (AMD EPYC), summing to 2.0 min.", "BoltzTraP2, band interpolation and Boltzmann transport, 4 runs (12 atoms): from 2 s (8 bands, 60 irreducible k-points) to 5 s (9 bands, 890 irreducible k-points) on 4 vCPUs (Intel Xeon), summing to 11 s.", "Together these used 33 vCPU-minutes."]}}